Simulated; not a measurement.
{"formula": "La4MgRu", "space_group": "F-43m", "property": "Bader charges", "method": {"name": "r²SCAN, with Bader's analysis of the density", "program": "our DFT code", "known_error": "In our tests on over 100 crystals, our DFT code's and VASP's mean charges of an element differed by 0.01 e in the median, and by about 0.3 e at most, in perchlorates, where our DFT code's match a calculation with all the electrons."}, "notes": ["Sites are numbered by element in the order of the structure's list, and are given only where an element's atoms differ by 0.05 e or more.", "A Bader charge is not an oxidation state: in a salt it's usually smaller, and in an alloy it also counts how the atoms share the space.", "Our own script averages the atoms' charges, and gives any maximum of the density on a bond between two like atoms of a non-metal or metalloid to those atoms.", "Electrons between the atoms, as in an electride, count as an atom's unless the density has a maximum there."], "structure": {"cell": {"a": 14.325}, "sites": [["La", "16e", 0.0939, 0.0939, 0.0939], ["La", "24f", 0.3095, 0, 0], ["La", "24g", 0.5634, 0.25, 0.25], ["Mg", "16e", 0.3275, 0.3275, 0.3275], ["Ru", "16e", 0.8858, 0.8858, 0.8858]], "relaxed_in": "r²SCAN", "starting_structure": "a calculated one from the Materials Project"}, "values": {"mean_charges_e": {"La": 0.68, "Mg": -0.65, "Ru": -1.93}, "charges_of_unlike_sites_e": {"La1": 0.92, "La2": 0.48, "La3": 0.71}, "mean_basin_volumes_Å3": {"La": 30.4, "Mg": 30.4, "Ru": 30.1}, "electrons_outside_the_atoms_per_formula_unit": 0.12}, "ground_state": {"method": "r²SCAN", "program": "our DFT code", "energy_above_hull_meV_per_atom": 0, "magnetic_order": "none"}, "notes_on_the_results": {"notes": ["The density has maxima away from the nuclei, whose 0.12 electrons per formula unit belong to no atom."]}, "run_times": {"this_property": ["Our DFT code, r²SCAN single point with Bader charges (24 atoms, 5×5×5 k-mesh): 23 s on 16 vCPUs (AMD EPYC)."]}}